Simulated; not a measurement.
{"formula": "C20H22CuN4O8", "space_group": "P-1", "property": "effective masses", "method": {"name": "r²SCAN+rVV10 without spin–orbit coupling or phonons, as the bare bands' conductivity masses, averaged over each edge's carriers at 300 K", "program": "The DFT code and BoltzTraP2 26.3.1"}, "notes": ["A carrier's mass is the harmonic mean over directions.", "The distance to the next band is the least at one k-point, among the states within 0.1 eV of the edge.", "A density-of-states mass is that of one band with both spins which would hold as many carriers.", "The moments are held in their order, which a real crystal may have lost at 300 K. Another order, even of nearly the same energy, can halve or double a heavy mass.", "Values are capped at 50 mₑ. A heavier mass is only rough, and the interpolation's noise can make it far too light.", "Coordinates of k are in the reciprocal axes of the conventional cell.", "The remaining notes are on the crystal's structure and ground state.", "r²SCAN binds monovalent Cu in oxides too weakly against divalent Cu and the metal, by about 0.1 eV for each Cu atom in our test against measurement. So it makes Cu₂O unstable against CuO and Cu, though the real one is stable.", "Without a U, the gap in r²SCAN+rVV10 of a compound with moments on an open d shell can be several times too narrow.", "r²SCAN+rVV10 can choose the wrong magnetic order, or give one to a crystal that really has none."], "caution": "Some of these results are doubtful; see the notes after them.", "structure": {"cell": {"a": 6.289, "b": 6.577, "c": 12.033, "alpha": 96.29, "beta": 96.24, "gamma": 103.34}, "sites": [["N", "2i", 0.2353, 0.1173, 0.1261], ["N", "2i", 0.4288, 0.7487, 0.7879], ["H", "2i", -0.0126, 0.6483, 0.4085], ["H", "2i", 0.049, 0.6267, 0.9176], ["H", "2i", 0.0813, 0.0515, 0.2719], ["H", "2i", 0.1313, 0.7306, 0.6115], ["H", "2i", 0.1881, 0.6944, 0.0445], ["H", "2i", 0.1539, 0.2801, 0.8412], ["H", "2i", 0.2103, 0.2001, 0.4697], ["H", "2i", 0.2659, 0.6718, 0.7771], ["H", "2i", 0.3786, 0.2204, 0.8468], ["H", "2i", 0.3562, 0.2723, 0.6723], ["H", "2i", 0.4992, 0.2255, 0.0327], ["Cu", "1a", 0, 0, 0], ["C", "2i", 0.1631, 0.6818, 0.4361], ["C", "2i", 0.2113, 0.6195, 0.2329], ["C", "2i", 0.2319, 0.1169, 0.2396], ["C", "2i", 0.2446, 0.7269, 0.5498], ["C", "2i", 0.3046, 0.6772, 0.3548], ["C", "2i", 0.3864, 0.2317, 0.4962], ["C", "2i", 0.4422, 0.2007, 0.2955], ["C", "2i", 0.4418, 0.2004, 0.1121], ["C", "2i", 0.4713, 0.7657, 0.5857], ["C", "2i", 0.4683, 0.2737, 0.6098], ["O", "2i", 0.0052, 0.5351, 0.2084], ["O", "2i", 0.1158, 0.7447, 0.9787], ["O", "2i", 0.2244, 0.1672, 0.8571], ["O", "2i", 0.3368, 0.6567, 0.1589]], "relaxed_in": "r²SCAN+rVV10", "starting_structure": "a measured one from the Crystallography Open Database"}, "values": {"electron_mass_mₑ": "over 50", "electron_masses_by_direction_mₑ": {"at 2° from a": 45, "at 18° from the normal to the ab plane": "over 50", "at 22° from b": "over 50"}, "electron_density_of_states_mass_mₑ": 12, "effective_density_of_conduction_states_at_300_K_per_cm3": 9.9e+20, "conduction_bottom_at": "zone-boundary point k = (0.5, −0.5, 0)", "distance_to_the_next_conduction_band_of_its_spin_eV": 1.03, "distance_to_the_conduction_bottom_of_the_other_spin_eV": 1.04, "hole_mass_mₑ": 3.2, "hole_masses_by_direction_mₑ": {"at 15° from [011]": 2.0, "at 20° from [01−1]": 2.5, "at 6° from the normal to the bc plane": 20}, "hole_density_of_states_mass_mₑ": 3.4, "effective_density_of_valence_states_at_300_K_per_cm3": 1.6e+20, "valence_top_at": "zone-boundary point k = (0.5, 0, 0)", "distance_to_the_next_valence_band_of_its_spin_eV": 0.36, "distance_to_the_valence_top_of_the_other_spin_eV": 0.0}, "ground_state": {"method": "r²SCAN+rVV10", "program": "dft", "energy_above_hull_meV_per_atom": 159, "magnetic_order": "ferromagnetic", "kind_of_order_is_decided_in_this_method": false}, "notes_on_the_results": {"notes": ["Electrons, whose edge lies at the zone-boundary point k = (0.5, −0.5, 0): 44.8 mₑ at 2° from a, 730 at 18° from the normal to the ab plane and 1100 at 22° from b, with a harmonic mean of 120. Their density-of-states mass, that of one band with both spins which would hold as many carriers as all their valleys do, is 11.6 mₑ. At the edge's own wavevector, the next band of its spin lies 1.18 eV higher. Among the states within 0.1 eV of the edge, that vertical distance falls to about 1.03 eV. The other spin's edge lies about 1.04 eV higher.", "The gap of these bands, 1.70 eV, is well under HSE06's, 3.31, but HSE06 can overstate the gaps of such compounds, so either may be the nearer.", "The remaining notes are on the crystal's structure and ground state.", "Its volume ends 6% smaller than in the measured structure from which it began. The calculation leaves out thermal and zero-point expansion.", "The magnetic order is undecided, since the lowest states are too close to rank with confidence."], "on_the_method": {"known_error": "We have no test on magnets or on crystals of molecules or on bands as narrow as its electrons' and holes', whose masses depend strongly on the functional, and whose real carriers often hop as small polarons."}}, "run_times": {"this_property": ["r²SCAN+rVV10 single point with band energies, 5 runs (55 atoms, 96 k-points, spin-polarised): from 42 s (bands at 20 k-points) to 1.7 min (bands at 320 k-points) on 16 vCPUs (AMD EPYC), summing to 6.0 min.", "BoltzTraP2, band interpolation and Boltzmann transport (55 atoms, 6 bands, 353 irreducible k-points): 6 s on 4 vCPUs (AMD EPYC).", "Together these used 96 vCPU-minutes."]}}